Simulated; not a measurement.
{"series": "Pt adatoms at steps of Au", "what_changes": "the step", "about": "These values are gathered from the members' own records, and the series may have further members that aren't given here. A pair of members is compared in the methods that have both. The methods disagree on it if two put it in opposite orders, each by more than any stated margin, and it's otherwise too close to tell if one is within that margin. Signs are counted likewise. A percentage is null where the mean size is within the margin. Agreement between methods doesn't show that they're right.", "quantities": [{"quantity": "barrier for hopping along the step's foot, in eV", "methods_and_checks": ["Plane-wave PAW in the DFT code. Sites and paths were searched on a learned potential that was corrected to each member's first method, and were converged in every semilocal one, while any hybrid's values are single points. The steps lie only four to six rows apart, and wider terraces weren't tried. That, the slab's thinness and its k-mesh can each move a small value by a large part of itself. A barrier for hopping is the highest saddle on the lowest route that was found from the adatom's lowest site to a copy of it, less that site's energy. Against 5 measured barriers along steps, r²SCAN+rVV10's median error is 35% (0.27 eV), and against 10 measured Ehrlich–Schwoebel barriers it is 0.15 eV (120% of their mean size), with 0.68 eV the worst. PBEsol's are 39% and 136%, and RPBE's 30% and 98%. Always guessing the median measured value would err by 18% and 0.05 eV (44%), so both miss our marks. It was noticed afterwards that one measured descent probably counts from a trap at the step's brink. Counted so, r²SCAN+rVV10's median error falls to 0.10 eV (85%), which still misses. Real steps have kinks, at which descent can be easier."], "members": [{"member": "a B step (with a triangular microfacet) of Au(111)", "note": "Its own record lists a doubt, and the adatom is only metastable on the surface.", "r²SCAN+rVV10": 0.641, "PBEsol": 0.66, "RPBE": 0.507}, {"member": "a close-packed step of Au(100)", "note": "Its own record lists a doubt, and the adatom is only metastable on the surface.", "r²SCAN+rVV10": 0.679, "PBEsol": 0.718, "RPBE": 0.576}, {"member": "an A step (with a square microfacet) of Au(111)", "r²SCAN+rVV10": 0.774, "PBEsol": 0.827, "RPBE": 0.685}], "agreement": {"margin": 0.02, "all methods": {"on_each_member's_sign": {"agree": 3, "disagree": 0}, "on_each_pair's_order": {"agree": 3, "disagree": 0}}, "PBEsol against r²SCAN+rVV10": {"on_each_member's_sign": {"agree": 3, "disagree": 0}, "on_each_pair's_order": {"agree": 3, "disagree": 0}, "mean_difference": 0.037, "mean_absolute_difference_as_percent_of_the_mean_size": 5.3, "mean_absolute_difference_in_changes_between_members_as_percent_of_their_mean_size": 25.6}, "RPBE against r²SCAN+rVV10": {"on_each_member's_sign": {"agree": 3, "disagree": 0}, "on_each_pair's_order": {"agree": 3, "disagree": 0}, "mean_difference": -0.109, "mean_absolute_difference_as_percent_of_the_mean_size": 15.6, "mean_absolute_difference_in_changes_between_members_as_percent_of_their_mean_size": 33.8}}}, {"quantity": "Ehrlich–Schwoebel barrier, by a hop, in eV", "methods_and_checks": ["Plane-wave PAW in the DFT code. Sites and paths were searched on a learned potential that was corrected to each member's first method, and were converged in every semilocal one, while any hybrid's values are single points. The steps lie only four to six rows apart, and wider terraces weren't tried. That, the slab's thinness and its k-mesh can each move a small value by a large part of itself. An Ehrlich–Schwoebel barrier is the descent's saddle less that of the terrace's hop. Against 5 measured barriers along steps, r²SCAN+rVV10's median error is 35% (0.27 eV), and against 10 measured Ehrlich–Schwoebel barriers it is 0.15 eV (120% of their mean size), with 0.68 eV the worst. PBEsol's are 39% and 136%, and RPBE's 30% and 98%. Always guessing the median measured value would err by 18% and 0.05 eV (44%), so both miss our marks. It was noticed afterwards that one measured descent probably counts from a trap at the step's brink. Counted so, r²SCAN+rVV10's median error falls to 0.10 eV (85%), which still misses. Real steps have kinks, at which descent can be easier."], "members": [{"member": "a B step (with a triangular microfacet) of Au(111)", "note": "Its own record lists a doubt, and the adatom is only metastable on the surface.", "r²SCAN+rVV10": 0.439, "PBEsol": 0.402, "RPBE": 0.299}, {"member": "a close-packed step of Au(100)", "note": "Its own record lists a doubt, and the adatom is only metastable on the surface.", "r²SCAN+rVV10": 0.237, "PBEsol": 0.206, "RPBE": 0.092}, {"member": "an A step (with a square microfacet) of Au(111)", "r²SCAN+rVV10": 0.364, "PBEsol": 0.366, "RPBE": 0.273}], "agreement": {"margin": 0.02, "all methods": {"on_each_member's_sign": {"agree": 3, "disagree": 0}, "on_each_pair's_order": {"agree": 3, "disagree": 0}}, "PBEsol against r²SCAN+rVV10": {"on_each_member's_sign": {"agree": 3, "disagree": 0}, "on_each_pair's_order": {"agree": 3, "disagree": 0}, "mean_difference": -0.022, "mean_absolute_difference_as_percent_of_the_mean_size": 6.7, "mean_absolute_difference_in_changes_between_members_as_percent_of_their_mean_size": 19.3}, "RPBE against r²SCAN+rVV10": {"on_each_member's_sign": {"agree": 3, "disagree": 0}, "on_each_pair's_order": {"agree": 3, "disagree": 0}, "mean_difference": -0.125, "mean_absolute_difference_as_percent_of_the_mean_size": 36.2, "mean_absolute_difference_in_changes_between_members_as_percent_of_their_mean_size": 26.7}}}, {"quantity": "Ehrlich–Schwoebel barrier, by exchange, in eV", "methods_and_checks": ["Plane-wave PAW in the DFT code. Sites and paths were searched on a learned potential that was corrected to each member's first method, and were converged in every semilocal one, while any hybrid's values are single points. The steps lie only four to six rows apart, and wider terraces weren't tried. That, the slab's thinness and its k-mesh can each move a small value by a large part of itself. An Ehrlich–Schwoebel barrier is the descent's saddle less that of the terrace's hop. Against 5 measured barriers along steps, r²SCAN+rVV10's median error is 35% (0.27 eV), and against 10 measured Ehrlich–Schwoebel barriers it is 0.15 eV (120% of their mean size), with 0.68 eV the worst. PBEsol's are 39% and 136%, and RPBE's 30% and 98%. Always guessing the median measured value would err by 18% and 0.05 eV (44%), so both miss our marks. It was noticed afterwards that one measured descent probably counts from a trap at the step's brink. Counted so, r²SCAN+rVV10's median error falls to 0.10 eV (85%), which still misses. Real steps have kinks, at which descent can be easier."], "members": [{"member": "a B step (with a triangular microfacet) of Au(111)", "note": "Its own record lists a doubt, and the adatom is only metastable on the surface.", "r²SCAN+rVV10": -0.166, "PBEsol": -0.13, "RPBE": -0.155}, {"member": "a close-packed step of Au(100)", "note": "Its own record lists a doubt, and the adatom is only metastable on the surface.", "r²SCAN+rVV10": -0.997, "PBEsol": -0.96, "RPBE": -0.889}, {"member": "an A step (with a square microfacet) of Au(111)", "r²SCAN+rVV10": -0.319, "PBEsol": -0.289, "RPBE": -0.262}], "agreement": {"margin": 0.02, "all methods": {"on_each_member's_sign": {"agree": 3, "disagree": 0}, "on_each_pair's_order": {"agree": 3, "disagree": 0}}, "PBEsol against r²SCAN+rVV10": {"on_each_member's_sign": {"agree": 3, "disagree": 0}, "on_each_pair's_order": {"agree": 3, "disagree": 0}, "mean_difference": 0.0343, "mean_absolute_difference_as_percent_of_the_mean_size": 7.0, "mean_absolute_difference_in_changes_between_members_as_percent_of_their_mean_size": 0.8}, "RPBE against r²SCAN+rVV10": {"on_each_member's_sign": {"agree": 3, "disagree": 0}, "on_each_pair's_order": {"agree": 3, "disagree": 0}, "mean_difference": 0.0587, "mean_absolute_difference_as_percent_of_the_mean_size": 11.9, "mean_absolute_difference_in_changes_between_members_as_percent_of_their_mean_size": 11.7}}}, {"quantity": "energy at the step's foot, from the terrace, in eV", "methods_and_checks": ["Plane-wave PAW in the DFT code. Sites and paths were searched on a learned potential that was corrected to each member's first method, and were converged in every semilocal one, while any hybrid's values are single points. The steps lie only four to six rows apart, and wider terraces weren't tried. That, the slab's thinness and its k-mesh can each move a small value by a large part of itself. It is negative where the step's foot binds the adatom more strongly than the terrace does. It wasn't checked against measurements."], "members": [{"member": "a B step (with a triangular microfacet) of Au(111)", "note": "Its own record lists a doubt, and the adatom is only metastable on the surface.", "r²SCAN+rVV10": -1.09, "PBEsol": -1.062, "RPBE": -0.754}, {"member": "a close-packed step of Au(100)", "note": "Its own record lists a doubt, and the adatom is only metastable on the surface.", "r²SCAN+rVV10": -0.274, "PBEsol": -0.263, "RPBE": -0.133}, {"member": "an A step (with a square microfacet) of Au(111)", "r²SCAN+rVV10": -1.164, "PBEsol": -1.172, "RPBE": -0.85}], "agreement": {"margin": 0.02, "all methods": {"on_each_member's_sign": {"agree": 3, "disagree": 0}, "on_each_pair's_order": {"agree": 3, "disagree": 0}}, "PBEsol against r²SCAN+rVV10": {"on_each_member's_sign": {"agree": 3, "disagree": 0}, "on_each_pair's_order": {"agree": 3, "disagree": 0}, "mean_difference": 0.0103, "mean_absolute_difference_as_percent_of_the_mean_size": 1.9, "mean_absolute_difference_in_changes_between_members_as_percent_of_their_mean_size": 4.0}, "RPBE against r²SCAN+rVV10": {"on_each_member's_sign": {"agree": 3, "disagree": 0}, "on_each_pair's_order": {"agree": 3, "disagree": 0}, "mean_difference": 0.264, "mean_absolute_difference_as_percent_of_the_mean_size": 31.3, "mean_absolute_difference_in_changes_between_members_as_percent_of_their_mean_size": 21.9}}}, {"quantity": "adsorption energy at the step's foot, in eV", "methods_and_checks": ["Plane-wave PAW in the DFT code. Sites and paths were searched on a learned potential that was corrected to each member's first method, and were converged in every semilocal one, while any hybrid's values are single points. The steps lie only four to six rows apart, and wider terraces weren't tried. That, the slab's thinness and its k-mesh can each move a small value by a large part of itself. An adsorption energy is from the clean slab and the free atom, and is negative where the atom binds. Against 26 measured adsorption energies of metal atoms, nearly all on metals, r²SCAN+rVV10's median error is 26% (0.53 eV; always guessing the measured median gives 15%), and it binds too strongly in 21. That misses our mark of 10%."], "members": [{"member": "a B step (with a triangular microfacet) of Au(111)", "note": "Its own record lists a doubt, and the adatom is only metastable on the surface.", "r²SCAN+rVV10": -5.047, "PBEsol": -5.274, "RPBE": -3.871}, {"member": "a close-packed step of Au(100)", "note": "Its own record lists a doubt, and the adatom is only metastable on the surface.", "r²SCAN+rVV10": -5.087, "PBEsol": -5.346, "RPBE": -3.936}, {"member": "an A step (with a square microfacet) of Au(111)", "r²SCAN+rVV10": -5.162, "PBEsol": -5.407, "RPBE": -4.005}], "agreement": {"margin": 0.02, "all methods": {"on_each_member's_sign": {"agree": 3, "disagree": 0}, "on_each_pair's_order": {"agree": 3, "disagree": 0}}, "PBEsol against r²SCAN+rVV10": {"on_each_member's_sign": {"agree": 3, "disagree": 0}, "on_each_pair's_order": {"agree": 3, "disagree": 0}, "mean_difference": -0.244, "mean_absolute_difference_as_percent_of_the_mean_size": 4.8, "mean_absolute_difference_in_changes_between_members_as_percent_of_their_mean_size": 27.8}, "RPBE against r²SCAN+rVV10": {"on_each_member's_sign": {"agree": 3, "disagree": 0}, "on_each_pair's_order": {"agree": 3, "disagree": 0}, "mean_difference": 1.16, "mean_absolute_difference_as_percent_of_the_mean_size": 22.8, "mean_absolute_difference_in_changes_between_members_as_percent_of_their_mean_size": 21.7}}}]}